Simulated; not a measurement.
{"formula": "BaSrZn2", "space_group": "Pmc2_1", "property": "Bader charges", "method": {"name": "r²SCAN, with Bader's analysis of the density", "program": "our DFT code", "known_error": "In our tests on over 100 crystals, our DFT code's and VASP's mean charges of an element differed by 0.01 e in the median, and by about 0.3 e at most, in perchlorates, where our DFT code's match a calculation with all the electrons."}, "notes": ["A Bader charge is not an oxidation state: in a salt it's usually smaller, and in an alloy it also counts how the atoms share the space.", "Our own script averages the atoms' charges, and gives any maximum of the density on a bond between two like atoms of a non-metal or metalloid to those atoms.", "Electrons between the atoms, as in an electride, count as an atom's unless the density has a maximum there."], "structure": {"cell": {"a": 4.611, "b": 6.209, "c": 9.327}, "sites": [["Ba", "2a", 0, 0.1647, 0], ["Sr", "2b", 0.5, 0.3405, 0.3527], ["Zn", "2a", 0, 0.3337, 0.6518], ["Zn", "2b", 0.5, 0.1837, 0.6912]], "relaxed_in": "r²SCAN", "starting_structure": "a calculated one from the Alexandria database"}, "values": {"mean_charges_e": {"Ba": 1.0, "Sr": 1.21, "Zn": -1.1}, "mean_basin_volumes_Å3": {"Ba": 34.9, "Sr": 26.1, "Zn": 36.2}}, "ground_state": {"method": "r²SCAN", "program": "our DFT code", "energy_above_hull_meV_per_atom": 28, "magnetic_order": "none"}, "notes_on_the_results": {"notes": ["The remaining notes are on the crystal's structure and ground state.", "The crystal lies 28 meV per atom above another structure of this formula, one from Alexandria in space group R3m."]}, "run_times": {"this_property": ["Our DFT code, r²SCAN single point with Bader charges (8 atoms, 320 k-points): 48 s on 4 vCPUs (Intel Xeon)."]}}